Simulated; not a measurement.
{"material": "P-3m1 PtSe₂(0001) on C2/c MgGeO₃(11-1)", "family": "metals on semiconductors and insulators", "design": {"substrate": "MgGeO3", "film": "PtSe2", "fit": 1}, "method": "One abrupt interface between two stoichiometric slabs in vacuum, at 0 K, with the film strained to the substrate. Indices are on the axes of each space group's standard setting. Each crystal was relaxed beforehand in r²SCAN+rVV10 in VASP. The learned potential PET-MAD ranked its faces and endings, and with D3 chose the arrangement, and but for magnetic metals and some other magnets set the film's thinning and inner displacements and each slab's far face, which DFT holds as they are. r²SCAN+rVV10 in our DFT code (PAW, 480 eV, dipole correction) relaxed up to 6 Å on each side of the interface, and the same atoms of each slab alone, for up to three pairs of endings. The values are those of the pair with the highest work of separation less the cost of its two cuts, which is the potential's less what the bare slabs gain in DFT. Band edges are those of the unstrained bulk crystals in HSE06, plus any spin–orbit shift from r²SCAN in VASP, lined up by the atoms' potentials in each slab's middle, and followed to the interface along any field there.", "check_against_measurements": {"summary": "The barriers were compared with published measurements on 249 pairs, whatever face was measured and with a pair's two barriers related by its measured gap, and were 0.45 eV off for electrons and 0.53 for holes (root mean square), with the largest misses on wide gaps. Their differences between two substrates under one metal beat predicting none, though for electrons only narrowly without the gaps of over 5 eV, but those between two metals on one substrate didn't: they were 0.44 eV off against 0.38, though 70% of those measured at 0.2 eV or more had the right sign. The works were compared with those of 62 pairs, mostly from liquid drops on ceramics or glass and then raised by 28% (the median by which the solid metals' calculated surface energies exceed their liquids' measured surface tensions), and were 0.76 J/m² too high on average, most of all on nitrides, SiC and diamond, and their differences were worse than predicting none (1.04 against 0.54 J/m²). The dipole is unchecked. Where two metals' barriers were calculated to differ by 0.65 eV or more, the measured difference was typically a third of that, so a ranking of metals is the calculation's, and may not hold in real contacts. The 25 electron barriers that were calculated at 0.6 eV or less, with 1.5 eV or more for holes, were 0.5 eV too low on average. About a fifth of the library was added after this comparison: most of its magnets, ordered alloys and semimetals, every crystal of over 24 atoms, and those with Pr, Nd or a noble gas. Eleven electron barriers with those metals, seven of them Cr's, were then 0.77 eV off, or 0.43 without Cr on BN, which was 2.2 eV too low. Three more were stopped unfinished.", "properties": {"electron barrier": {"bar": "missed, with an error in a change of substrate of 0.63 eV, against a bar of 0.40 and 1.31 for predicting no change", "least_change_taken_as_resolved": "0.65 eV"}, "hole barrier": {"bar": "missed, with an error in a change of substrate of 0.80 eV, against a bar of 0.40 and 1.71 for predicting no change", "least_change_taken_as_resolved": "0.8 eV"}}, "failed": {"a barrier's change between two metals on one substrate": "an error of 0.44 eV, against a bar of 0.40 and 0.38 for predicting no change", "work of separation": "an error in a change of 1.04 J/m², against a bar of 0.45 and 0.54 for predicting no change"}}, "known_limit": "Against measurements of liquid metals on crystals with a gap, this method's works of separation did worse than predicting no change. They are those of ideal, clean faces, and can be many times the measured ones, above all on diamond, SiC and nitrides.", "warnings": ["Nothing tests how far the two crystals would react in time, or whether this interface could be grown. Other faces, endings or oxygen contents can give very different values."], "caution": "Some of these results are doubtful; see the notes after them.", "substrate": {"formula": "MgGeO3", "space_group": "C2/c", "lattice_lengths_A": [9.559, 8.865, 5.145], "face": "(11-1)", "cells_in_the_ending": 1, "outer_planes_before_relaxing": "GeO, MgO at 0.7 Å, GeO₂ at 1.3 Å, O₂ at 1.9 Å (the cut goes through a plane of Ge₂O₂, and leaves it partly filled, with GeO)", "on_the_relaxed_bare_face": "each element's outermost atom lies at a depth of 0.0 Å for O, 0.5 Å for Mg and 0.7 Å for Ge", "hse06_gap_eV": 4.59, "r2scan_rvv10_gap_without_spin_orbit_coupling_eV": 3.4, "spin_orbit_coupling_included": true, "bare_ionisation_energy_eV": 8.29, "bare_electron_affinity_eV": 3.7}, "film": {"formula": "PtSe2", "space_group": "P-3m1", "lattice_lengths_A": [3.73, 3.73, 5.346], "face": "(0001)", "cells_in_the_ending": 1, "outer_planes_before_relaxing": "Se, Pt at 1.3 Å, Se at 2.6 Å", "on_the_relaxed_bare_face": "each element's outermost atom lies at a depth of 0.0 Å for Se and 1.3 Å for Pt", "note": "The lattice lengths are the unstrained crystal's, and the bare levels the strained film's.", "bare_work_function_eV": 5.0}, "fit": "4 cells of PtSe₂(0001) on 1 of MgGeO₃(11-1), with [1-100] along [1-10], in 50.5 Å² and 136 atoms; the film is strained by +4.3% and +0.4% in the plane and −3.3% along its normal", "values": {"electron_barrier_eV": 3.41, "hole_barrier_eV": 1.18, "work_of_separation_J_per_m2": 0.31, "shortest_distance_across_A": 2.52, "interface_dipole_eV": -2.11}, "standard_errors": {"electron_barrier_eV": 0.06, "hole_barrier_eV": 0.06, "interface_dipole_eV": 0.06}, "definitions": {"electron_barrier_eV": "The substrate's conduction edge less the Fermi level.", "hole_barrier_eV": "The Fermi level less the substrate's valence edge.", "work_of_separation_J_per_m2": "The energy to part the interface into two relaxed slabs, with the film still strained.", "shortest_distance_across_A": "The shortest distance between an atom of the substrate and one of the film.", "interface_dipole_eV": "How far joining raises the film's levels against the substrate's, from where a common vacuum level puts them.", "standard_errors": "Rough allowances for tied endings, a field in a slab, charge in r²SCAN's bands or a semimetal's gap on the k-mesh. They aren't statistical, and leave out the method's own error."}, "search": ["the learned potential PET-MAD, with D3's dispersion, relaxed 32 placings, and has a work of separation of 0.34 J/m² for this one", "MgGeO₃ ends, before relaxing and in one cell of its face, in GeO, MgO at 0.7 Å, GeO₂ at 1.3 Å, O₂ at 1.9 Å (the cut goes through a plane of Ge₂O₂, and leaves it partly filled, with GeO)", "PtSe₂ ends, before relaxing and in one cell of its face, in Se, Pt at 1.3 Å, Se at 2.6 Å"], "other_endings": [], "bonding": "shortest distance across 2.52 Å (Se–Ge, the film's atom first); contacts within 1.17 times their covalent radii and 0.7 Å of both atoms' shortest: Se–Ge 2.0 per nm² at 2.52 Å", "structure": {"cell_A": [[6.518, 0.0, 0.0], [0.194, 7.746, 0.0], [0.0, 0.0, 50.4]], "symbols": "O Ge O Mg O O Ge O O Mg Mg O O Ge O O Mg O O Ge Ge O O Mg O O Ge O O Mg Mg O O Ge O O Mg O O Ge Ge O O Mg O O Ge O O Mg Mg O O Ge O O Mg O O Ge Ge O O Mg O O Ge O O Mg Mg O O Ge O O Mg O O Ge Ge O O Mg O O Ge O O Mg Mg O O Ge O O Mg O Ge O Se Pt Se Se Pt Se Se Pt Se Se Pt Se Se Pt Se Se Pt Se Se Pt Se Se Pt Se Se Pt Se Se Pt Se Se Pt Se Se Pt Se", "substrate_atoms": 100, "positions_from_the_learned_potential_A": [[1.68, 5.55, 7.28], [1.19, 3.92, 8.0], [2.55, 3.04, 7.43], [4.29, 3.78, 7.78], [6.07, 4.42, 7.83], [3.2, 0.27, 7.83], [2.7, 6.55, 8.25], [0.54, 2.02, 8.68], [3.96, 5.46, 8.8], [5.9, 6.15, 8.98], [2.56, 1.68, 8.95], [4.33, 2.67, 9.44], [1.45, 6.85, 9.57], [5.74, 1.67, 9.77], [5.25, 0.05, 10.02], [1.73, 4.05, 9.92], [3.77, 4.41, 10.51], [5.75, 5.1, 10.76], [2.49, 1.11, 11.06], [0.5, 4.01, 11.18], [1.96, 7.21, 11.23], [6.37, 2.36, 11.37], [3.24, 6.09, 11.62], [5.23, 6.8, 11.82], [0.62, 7.35, 12.27], [3.63, 3.45, 12.23], [3.27, 1.82, 12.51], [1.03, 4.45, 12.84], [4.48, 0.65, 12.98], [6.46, 1.31, 13.22], [3.06, 4.98, 13.38], [5.03, 5.64, 13.62], [1.97, 1.84, 13.76], [6.24, 4.48, 14.09], [5.79, 2.84, 14.34], [2.57, 6.67, 14.38], [4.47, 7.27, 14.75], [6.27, 0.19, 14.98], [3.16, 3.95, 15.28], [1.21, 6.83, 15.4], [2.46, 2.29, 15.45], [0.51, 5.17, 15.56], [3.74, 1.18, 15.87], [5.72, 1.84, 16.1], [1.1, 2.45, 16.47], [4.4, 6.27, 16.51], [3.96, 4.64, 16.76], [1.71, 7.28, 17.08], [5.17, 3.48, 17.22], [0.62, 4.13, 17.46], [3.55, 0.06, 17.63], [5.52, 0.72, 17.87], [2.65, 4.66, 18.01], [0.41, 7.3, 18.34], [6.48, 5.67, 18.58], [3.06, 1.75, 18.62], [4.96, 2.35, 19.0], [0.43, 3.02, 19.23], [3.85, 6.77, 19.53], [1.71, 1.91, 19.65], [3.15, 5.11, 19.69], [1.0, 0.25, 19.81], [4.42, 4.0, 20.11], [6.41, 4.67, 20.34], [1.79, 5.27, 20.72], [4.89, 1.35, 20.76], [4.64, 7.46, 21.0], [2.2, 2.36, 21.33], [5.85, 6.3, 21.47], [1.31, 6.96, 21.71], [4.23, 2.89, 21.88], [6.21, 3.54, 22.12], [3.33, 7.49, 22.26], [0.9, 2.39, 22.6], [0.48, 0.75, 22.81], [3.73, 4.6, 22.85], [5.64, 5.16, 23.26], [1.11, 5.84, 23.47], [4.38, 1.85, 23.74], [2.39, 4.73, 23.9], [3.64, 0.24, 23.93], [1.7, 3.07, 24.04], [5.09, 6.85, 24.36], [0.59, 7.52, 24.57], [2.31, 0.3, 25.0], [5.52, 4.15, 25.02], [5.04, 2.53, 25.36], [2.85, 5.16, 25.58], [6.35, 1.39, 25.71], [1.87, 2.06, 26.12], [4.88, 5.72, 26.02], [0.34, 6.32, 26.38], [3.8, 2.36, 26.52], [1.51, 5.09, 26.83], [0.99, 3.53, 27.14], [4.62, 7.21, 27.45], [6.23, 0.3, 27.33], [1.59, 0.79, 27.77], [3.03, 7.41, 28.05], [2.39, 5.78, 28.22], [1.82, 1.61, 43.12], [0.9, 7.44, 41.86], [3.09, 7.45, 40.62], [1.91, 1.7, 37.97], [0.98, 7.52, 36.72], [3.16, 7.53, 35.46], [1.97, 1.81, 32.85], [1.04, 7.6, 31.6], [3.27, 7.63, 30.49], [1.92, 5.49, 43.12], [0.8, 3.56, 41.86], [2.99, 3.58, 40.62], [2.0, 5.57, 37.97], [0.88, 3.64, 36.72], [3.07, 3.65, 35.46], [2.07, 5.62, 32.84], [0.99, 3.73, 31.55], [3.19, 3.72, 30.31], [5.13, 3.55, 43.12], [4.01, 1.63, 41.86], [6.2, 1.64, 40.62], [5.21, 3.63, 37.97], [4.09, 1.71, 36.72], [6.28, 1.72, 35.46], [5.32, 3.71, 32.82], [4.2, 1.82, 31.61], [6.35, 1.79, 30.32], [5.23, 7.42, 43.12], [4.11, 5.5, 41.86], [6.3, 5.51, 40.62], [5.31, 7.51, 37.97], [4.19, 5.58, 36.72], [6.38, 5.59, 35.46], [5.43, 7.57, 32.88], [4.3, 5.63, 31.6], [6.46, 5.68, 30.32]], "relaxed_positions_A": [[1.68, 5.55, 7.28], [1.19, 3.92, 8.0], [2.55, 3.04, 7.43], [4.29, 3.78, 7.78], [6.07, 4.42, 7.83], [3.2, 0.27, 7.83], [2.7, 6.55, 8.25], [0.54, 2.02, 8.68], [3.96, 5.46, 8.8], [5.9, 6.15, 8.98], [2.56, 1.68, 8.95], [4.33, 2.67, 9.44], [1.45, 6.85, 9.57], [5.74, 1.67, 9.77], [5.25, 0.05, 10.02], [1.73, 4.05, 9.92], [3.77, 4.41, 10.51], [5.75, 5.1, 10.76], [2.49, 1.11, 11.06], [0.5, 4.01, 11.18], [1.96, 7.21, 11.23], [6.37, 2.36, 11.37], [3.24, 6.09, 11.62], [5.23, 6.8, 11.82], [0.62, 7.35, 12.27], [3.63, 3.45, 12.23], [3.27, 1.82, 12.51], [1.03, 4.45, 12.84], [4.48, 0.65, 12.98], [6.46, 1.31, 13.22], [3.06, 4.98, 13.38], [5.03, 5.64, 13.62], [1.97, 1.84, 13.76], [6.24, 4.48, 14.09], [5.79, 2.84, 14.34], [2.57, 6.67, 14.38], [4.47, 7.27, 14.75], [6.27, 0.19, 14.98], [3.16, 3.95, 15.28], [1.21, 6.83, 15.4], [2.46, 2.29, 15.45], [0.51, 5.17, 15.56], [3.74, 1.18, 15.87], [5.72, 1.84, 16.1], [1.1, 2.45, 16.47], [4.4, 6.27, 16.51], [3.96, 4.64, 16.76], [1.71, 7.28, 17.08], [5.17, 3.48, 17.22], [0.62, 4.13, 17.46], [3.55, 0.06, 17.63], [5.52, 0.72, 17.87], [2.65, 4.66, 18.01], [0.41, 7.3, 18.34], [6.48, 5.67, 18.58], [3.06, 1.75, 18.62], [4.96, 2.35, 19.0], [0.43, 3.02, 19.23], [3.85, 6.77, 19.53], [1.71, 1.91, 19.65], [3.15, 5.11, 19.69], [1.0, 0.25, 19.81], [4.42, 4.0, 20.11], [6.41, 4.67, 20.34], [1.79, 5.27, 20.72], [4.89, 1.35, 20.76], [4.64, 7.46, 21.0], [2.2, 2.36, 21.33], [5.85, 6.3, 21.47], [1.31, 6.96, 21.71], [4.23, 2.89, 21.88], [6.21, 3.54, 22.12], [3.33, 7.49, 22.26], [0.9, 2.39, 22.59], [0.49, 0.75, 22.83], [3.74, 4.59, 22.87], [5.65, 5.16, 23.25], [1.11, 5.83, 23.48], [4.36, 1.84, 23.75], [2.39, 4.72, 23.89], [3.63, 0.23, 23.93], [1.69, 3.07, 24.06], [5.09, 6.85, 24.37], [0.6, 7.51, 24.56], [2.32, 0.27, 25.05], [5.53, 4.14, 25.03], [5.02, 2.52, 25.36], [2.85, 5.13, 25.59], [6.36, 1.4, 25.69], [1.85, 2.08, 26.09], [4.89, 5.71, 26.0], [0.34, 6.33, 26.38], [3.8, 2.33, 26.54], [1.5, 5.09, 26.83], [1.0, 3.53, 27.2], [4.63, 7.19, 27.45], [6.2, 0.31, 27.29], [1.56, 0.83, 27.79], [3.01, 7.45, 27.93], [2.38, 5.82, 28.21], [1.86, 1.63, 43.03], [0.93, 7.45, 41.77], [3.12, 7.47, 40.53], [1.94, 1.71, 37.88], [1.01, 7.53, 36.63], [3.2, 7.54, 35.37], [1.98, 1.84, 32.81], [1.06, 7.63, 31.56], [3.29, 7.66, 30.42], [1.96, 5.5, 43.03], [0.84, 3.58, 41.77], [3.02, 3.59, 40.53], [2.04, 5.59, 37.88], [0.92, 3.66, 36.63], [3.1, 3.67, 35.37], [2.09, 5.64, 32.79], [0.99, 3.76, 31.5], [3.2, 3.75, 30.25], [5.17, 3.57, 43.03], [4.05, 1.64, 41.77], [6.24, 1.66, 40.53], [5.25, 3.65, 37.88], [4.13, 1.72, 36.63], [6.31, 1.73, 35.37], [5.32, 3.74, 32.77], [4.21, 1.85, 31.58], [6.35, 1.81, 30.26], [5.26, 7.44, 43.03], [4.14, 5.52, 41.77], [6.33, 5.53, 40.53], [5.35, 7.52, 37.88], [4.22, 5.6, 36.63], [6.41, 5.61, 35.37], [5.43, 7.6, 32.83], [4.3, 5.67, 31.56], [6.47, 5.71, 30.26]], "largest_force_eV_per_A": 0.032}, "notes_on_the_results": {"warnings": ["The slab of MgGeO₃ carries a field, by which its levels are put 0.14 eV higher at the interface than in its middle. The values are less sure for that.", "MgGeO₃'s bare levels, and so the dipole, are those of its partly filled plane, and may be far from a real surface's. So may the line-up, where the crystals hardly bond.", "PtSe₂ has few states at its Fermi level, which its faces, strain or doping can therefore move, and it's calculated without spin–orbit coupling. On this k-mesh its slab shows a gap of 0.13 eV, within which that level is unsure, and the standard errors allow half of it.", "The calculated cell of PtSe₂ differs in shape from its measured one by over 5%, so the fit and the strains may not be the real crystal's."]}, "run_times": ["structure search with the learned potential PET-MAD and D3 (136 atoms): 363 s on 16 vCPUs (AMD EPYC).", "r²SCAN+rVV10 potentials and edges of a bulk crystal in our DFT code (20 atoms): 7 s on 16 vCPUs (AMD EPYC).", "HSE06 band edges of a bulk crystal in our DFT code (20 atoms): 10 s on 16 vCPUs (AMD EPYC).", "r²SCAN+rVV10 relaxation of a slab in our DFT code, 3 runs (36 to 136 atoms): 60 to 692 s each on 16 vCPUs (Intel Xeon).", "r²SCAN+rVV10 single point of a slab in our DFT code, 2 runs (100 to 136 atoms): 138 to 432 s each on 60 vCPUs (AMD EPYC).", "r²SCAN+rVV10 single point of a slab in our DFT code (36 atoms): 133 s on 16 vCPUs (Intel Xeon)."]}